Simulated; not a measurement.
{"subject": "A step of wet etching: the Si–Cl bond of Si(SiH₃)₃–Cl, attacked in water by F⁻, with no further water molecules", "context": "The cluster is a free molecule that stands for one site of silicon after a halogen's etch, with no lattice to hold it. The etchant is met in ammonium fluoride and buffered HF. Clusters and etchants are crossed systematically, so this needn't be a workable etch, and one step's rate isn't a film's etch rate.", "cluster_smiles": "[SiH3][Si:1]([SiH3])([SiH3])[Cl:2]", "etchant_smiles": "[F-:3]", "numbered_atoms": "1 is the centre, 2 leaves it, and 3 or an atom like it attacks. Protons on N, O, S and halogens are free to move, so the names are of the starting forms.", "total_charge": -1, "method": {"search": "A learned potential (OrbMol-v2), with a correction for the solvent that we fitted to DFT, searched at random for the complexes, intermediates and saddles, with protons passing directly or by way of the other molecules. It kept only paths on which the named etchant breaks the named bond, though a water may bind the centre too, and which leave the cluster's other bonds whole. So an attack by another of the molecules, on another bond or on a capping group may be faster. Most of that search ran on a quicker network that we taught to copy the potential, which then refined the lowest. All structures are closed shells, so no path by way of radicals, or of the solid's own electrons and holes, was searched.", "structures_and_vibrations": "B3LYP-D4 in PySCF, in a C-PCM continuum of water with SMD's radii (but at least 2 Å for metals), then converged the lowest candidates, followed each saddle downhill to both its ends by relaxations in short steps, and gave the vibrations, by differences of its forces. Its basis is def2-SVP on H to F, and def2-TZVP on heavier atoms without the main groups' f functions, with diffuse functions on N, chalcogens and halogens. Every structure, vibration and energy here is from DFT or beyond. ", "energies": "Final energies are single points by PySCF, in the def2-TZVPD basis with density fitting, in SMD's continuum of water at 25 °C, with SMD18's radii for Br and I and at least 2 Å for each metal. Elements past Kr have def2's scalar-relativistic core potentials, and there is no other relativity, no spin–orbit coupling and no counterpoise correction. The second continuum is C-PCM, with 1.2 times the van der Waals radii (1.32 Å for H, and at least 2.4 Å for metals) and no surface tensions. The values in a vacuum are on the same structures. There most ions with two or more negative charges don't bind their last electrons, which only the basis holds in. CCSD(T) is a composite estimate of its basis limit in a vacuum, with ωB97M-V's solvation energy added: Hartree–Fock in quadruple zeta, MP2's correlation extrapolated from triple and quadruple zeta (both by PySCF), and Psi4's DLPNO-CCSD(T) less its local MP2 in triple zeta, with its normal cut-offs, but for a tight one on pairs and looser ones on triples. The bases are jun-cc-pV(n+d)Z for H, B to F and Al to Cl, cc-pwCVnZ for the d block, and aug-cc-pwCVnZ less its highest diffuse shell for the heavier p block, with core potentials from Cu on. The d block's outer cores and the heavier p block's d shells are correlated, and other cores are frozen. On 14 small reactions of ours, the local approximation was 0.014 eV (0.6% of their mean size) from canonical CCSD(T) on average, and at most 0.04 eV (3%), and bound every complex a little too weakly.", "charges_and_bond_orders": "Charges, Wiberg's bond orders (both in intrinsic atomic orbitals) and frontier levels are ωB97M-V's in SMD. Atoms are numbered by their lines in that point's own structure, and angles are in degrees.", "free_energies": "A free energy adds to each method's energy the zero-point and thermal terms of a rigid rotor and harmonic oscillator, with Grimme's free-rotor entropy for soft modes, at 1 mol/L. Each state is the lowest arrangement that was found for it, with no symmetry number or entropy of conformers, so values are for one bond. Changes of conformer and of hydrogen bonds, the moves of protons away from an intermediate's centre or within the reactants' and products' complexes, and a metal's uptake of water are all taken to be fast.", "barriers_and_rates": "The barrier is the largest rise in free energy along the path, from the separate reactants, their complex, or any intermediate that is reached before that rise's top. B3LYP-D4, with estimated thermal terms, judges which minima off the path are so reached. But where such a minimum seemed deep enough to raise the barrier, and its way in lay within about 30 kJ/mol of that top, ωB97M-V at 25 °C settles it for all methods. Every method's barrier is along the path that is lowest by ωB97M-V, which needn't be its own lowest. Rates are Eyring's, with no tunnelling or recrossing. The continuum is that of pure water at 25 °C at every temperature, which is a rough stand-in for a hot or concentrated bath, and its own entropy is counted in the energy. Bringing molecules together costs a gas's entropy here, so a barrier from the separate reactants probably grows too fast with temperature, by roughly 15 kJ/mol in 100 K, and these rates give no reliable activation energy."}, "known_errors": "These calculations missed their check against measurements, in every method. On 31 measured rates of molecules in water, ωB97M-V's barriers are 13 kJ/mol (17%) off on average, which is over a hundredfold in rate. It orders 49 of 53 clearly different pairs of molecules' rates rightly, but its differences are about as far off as the measured ones are large. Against 19 etch rates of Si, Ge and their compounds, each taken as one site's barrier, it's 27 kJ/mol (30%) off, and orders only 16 of 21 clear pairs rightly, so it doesn't predict selectivities. Its 22 activation energies are 30 kJ/mol (51%) too low on average. No molecule tested an oxidation, fluoride's attack on Si, or any bond of Si or Ge but Si–O, and nothing tested HfO₂, ZrO₂, a low-k film or any III–V compound but AlN. The continuum alone hydrates a small ion too weakly, so with few waters the separate reactants lie too high, by tens of kJ/mol where there are none, and the levels above them are too low. The barrier can still be much higher, with so little water to carry a proton or hydrate the group that leaves. In our own tests, three new searches in place of the one, with an earlier and less thorough way of following them up, moved 102 barriers by 4 kJ/mol (6%) on average, 13 of them by over 10, and by at most 26. Converging and vibrating the structures again in a triple-zeta basis on every atom moved 21 smaller cases' barriers by 1.2 kJ/mol (1.4%) on average, and by at most 4. The forces leave out the grid's response. Adding it, on a finer grid, moved 34 structures' free energies by 0.3 kJ/mol on average (0.4% of a typical barrier), and by at most 3.", "separate_reactants": {"about": "The zero of every level is the cluster alone at 1 mol/L, and the etchant together with its waters at 1 mol/L, each in the continuum.", "cluster": {"centre": "Si2", "centre's_charge": 0.22, "centre's_neighbours": [{"atoms": "Si2–Cl5", "group": "Cl, which leaves", "length_ang": 2.128, "bond_order": 0.82, "charge": -0.38, "hydrogen_bonds_accepted": 0}, {"atoms": "Si2–Si1", "group": "SiH₃", "length_ang": 2.348, "bond_order": 0.97, "charge": 0.42, "angle_from_the_leaving_atom": 107}, {"atoms": "Si2–Si3", "group": "SiH₃", "length_ang": 2.348, "bond_order": 0.97, "charge": 0.41, "angle_from_the_leaving_atom": 106}, {"atoms": "Si2–Si4", "group": "SiH₃", "length_ang": 2.348, "bond_order": 0.97, "charge": 0.42, "angle_from_the_leaving_atom": 107}], "highest_filled_eV": -9.617, "lowest_empty_eV": 0.582}, "etchant_with_its_waters": {"molecules": "F⁻", "highest_filled_eV": -10.196}}, "mechanism": "direct: no adduct of the new group was found to lie on the path", "lowest_path_found": [{"point": "the reactants' complex", "molecules": "Si₄H₉Cl + F⁻", "free_energy_at_25_C_kJ_per_mol": {"ωB97M-V": 16.4, "PBE0-D3(BJ)": 17.0, "r²SCAN-D4": 15.0, "LC-ωPBE-D3(BJ)": 17.7, "CCSD(T)": 17.0, "ωB97M-V in C-PCM": 16.2}, "energy_without_thermal_terms_by_ωB97M-V_kJ_per_mol": -3.0, "centre": "Si2", "centre's_charge": 0.22, "centre's_neighbours": [{"atoms": "Si2–Cl5", "group": "Cl, which leaves", "length_ang": 2.129, "bond_order": 0.82, "charge": -0.38, "hydrogen_bonds_accepted": 0}, {"atoms": "Si2–Si1", "group": "SiH₃", "length_ang": 2.347, "bond_order": 0.97, "charge": 0.41, "angle_from_the_leaving_atom": 106}, {"atoms": "Si2–Si3", "group": "SiH₃", "length_ang": 2.347, "bond_order": 0.97, "charge": 0.41, "angle_from_the_leaving_atom": 106}, {"atoms": "Si2–Si4", "group": "SiH₃", "length_ang": 2.347, "bond_order": 0.97, "charge": 0.41, "angle_from_the_leaving_atom": 106}]}, {"point": "held point 1", "what": "No lower saddle was found for this part, in which Si2–F6 forms and Si2–Cl5 breaks. In its place this is the structure relaxed with Si2–F6 held apart, from which DFT falls to the bonded side when it's let go.", "force_left_on_that_bond_eV_per_ang": 0.11, "free_energy_at_25_C_kJ_per_mol": {"ωB97M-V": 19.2, "PBE0-D3(BJ)": 24.0, "r²SCAN-D4": 17.2, "LC-ωPBE-D3(BJ)": 25.2, "CCSD(T)": 21.9, "ωB97M-V in C-PCM": 20.1}, "energy_without_thermal_terms_by_ωB97M-V_kJ_per_mol": -8.5, "centre": "Si2", "centre's_charge": 0.23, "centre's_neighbours": [{"atoms": "Si2–Cl5", "group": "Cl, which leaves", "length_ang": 2.137, "bond_order": 0.81, "charge": -0.39, "hydrogen_bonds_accepted": 0}, {"atoms": "Si2–Si1", "group": "SiH₃", "length_ang": 2.345, "bond_order": 0.97, "charge": 0.43, "angle_from_the_leaving_atom": 105}, {"atoms": "Si2–Si3", "group": "SiH₃", "length_ang": 2.347, "bond_order": 0.97, "charge": 0.41, "angle_from_the_leaving_atom": 105}, {"atoms": "Si2–Si4", "group": "SiH₃", "length_ang": 2.345, "bond_order": 0.97, "charge": 0.43, "angle_from_the_leaving_atom": 105}, {"atoms": "Si2–F6", "group": "F", "length_ang": 3.676, "bond_order": 0, "charge": -0.95, "hydrogen_bonds_accepted": 0, "angle_from_the_leaving_atom": 139}]}, {"point": "the products' complex", "molecules": "Si₄H₉F + Cl⁻", "free_energy_at_25_C_kJ_per_mol": {"ωB97M-V": -107.4, "PBE0-D3(BJ)": -96.5, "r²SCAN-D4": -106.8, "LC-ωPBE-D3(BJ)": -91.4, "CCSD(T)": -104.4, "ωB97M-V in C-PCM": -118.3}, "energy_without_thermal_terms_by_ωB97M-V_kJ_per_mol": -141.3, "centre": "Si2", "centre's_charge": 0.51, "centre's_neighbours": [{"atoms": "Si2–Cl5", "group": "Cl, which leaves", "length_ang": 2.813, "bond_order": 0.2, "charge": -0.73, "hydrogen_bonds_accepted": 0}, {"atoms": "Si2–Si1", "group": "SiH₃", "length_ang": 2.341, "bond_order": 0.97, "charge": 0.39}, {"atoms": "Si2–Si3", "group": "SiH₃", "length_ang": 2.34, "bond_order": 0.97, "charge": 0.39}, {"atoms": "Si2–Si4", "group": "SiH₃", "length_ang": 2.341, "bond_order": 0.97, "charge": 0.39}, {"atoms": "Si2–F6", "group": "F", "length_ang": 1.696, "bond_order": 0.5, "charge": -0.64, "hydrogen_bonds_accepted": 0}]}], "barrier": {"at_25_C_kJ_per_mol": {"ωB97M-V": 19.2, "PBE0-D3(BJ)": 24.0, "r²SCAN-D4": 17.2, "LC-ωPBE-D3(BJ)": 25.2, "CCSD(T)": 21.9, "ωB97M-V in C-PCM": 20.1}, "range_over_the_methods_kJ_per_mol": 8.0, "that_range_as_percent_of_ωB97M-V's_barrier": 42, "by_ωB97M-V_it_runs": "from the separate reactants to held point 1", "its_parts_by_ωB97M-V_kJ_per_mol": {"energy_in_a_vacuum": -107.3, "the_continuum": 98.7, "zero_point_energy": 2.4, "thermal_enthalpy": -0.8, "minus_T_times_entropy": 26.1}, "the_same_rise_by_the_structures'_B3LYP-D4_kJ_per_mol": 23.4}, "rates": [{"celsius": 25, "barrier_by_ωB97M-V_kJ_per_mol": 19.2, "log10_of_the_rate_per_second_with_1_mol_per_L_of_etchant": {"ωB97M-V": 9.4, "PBE0-D3(BJ)": 8.6, "r²SCAN-D4": 9.8, "LC-ωPBE-D3(BJ)": 8.4, "CCSD(T)": 9.0, "ωB97M-V in C-PCM": 9.3}, "log10_of_the_dilute_rate_constant_from_the_separate_reactants_by_ωB97M-V_L_per_mol_s": 9.4}, {"celsius": 80, "barrier_by_ωB97M-V_kJ_per_mol": 24.1, "log10_of_the_rate_per_second_with_1_mol_per_L_of_etchant": {"ωB97M-V": 9.3, "PBE0-D3(BJ)": 8.6, "r²SCAN-D4": 9.6, "LC-ωPBE-D3(BJ)": 8.4, "CCSD(T)": 8.9, "ωB97M-V in C-PCM": 9.2}}], "net_reaction": {"about": "That bond's reaction with the neutral reagent, between separate molecules in the continuum with no explicit water, each at 1 mol/L but for water, which is pure. Against eight measured equilibria, ωB97M-V's net reactions are 28 kJ/mol (109%) too favourable for the four in which HF replaces a borate's OH, and 6 (47%) off on average for the rest. Against the NBS tables (Wagman et al., J. Phys. Chem. Ref. Data 11, Suppl. 2, 1982), ωB97M-V in SMD hydrates a lone HF 14 kJ/mol (43%) too weakly, and a water 4 kJ/mol (16%) too strongly, which by itself makes the side with HF too high.", "smiles": "F + [SiH3][Si]([SiH3])([SiH3])Cl >> Cl + F[Si]([SiH3])([SiH3])[SiH3]", "free_energy_at_25_C_kJ_per_mol": {"ωB97M-V": -9.4, "PBE0-D3(BJ)": -1.6, "r²SCAN-D4": -11.5, "LC-ωPBE-D3(BJ)": -6.6, "CCSD(T)": -6.7, "ωB97M-V in C-PCM": -12.8}, "energy_without_thermal_terms_by_ωB97M-V_kJ_per_mol": -3.2}, "starts_in_the_search": 12660, "doubts": ["Some of these results are doubtful; see the notes after them."], "series": ["Si–Cl, with H or SiH₃ on the centre, in which what changes is the number of SiH₃ groups on the centre", "Si(SiH₃)₃–Cl with each etchant"], "structures_ang": {"the separate cluster": ["Si 0.657 1.879 1.065", "Si -0.379 0.236 -0.254", "Si 1.070 -0.647 -1.876", "Si -1.388 -1.443 1.040", "Cl -1.948 1.209 -1.313", "H -0.328 2.460 2.014", "H 1.196 2.957 0.197", "H 1.770 1.257 1.828", "H 1.616 0.451 -2.715", "H 2.188 -1.349 -1.195", "H 0.336 -1.608 -2.739", "H -2.103 -2.399 0.157", "H -0.334 -2.166 1.799", "H -2.352 -0.836 1.992"], "the reactants' complex": ["Si 1.627 -0.925 1.035", "Si 0.332 0.587 -0.209", "Si -1.828 0.902 0.653", "Si 0.302 0.049 -2.493", "Cl 1.313 2.471 -0.058", "F -1.482 -2.057 3.633", "H 1.016 -2.277 0.956", "H 1.693 -0.490 2.454", "H 3.001 -0.970 0.472", "H -2.583 -0.374 0.565", "H -2.526 1.944 -0.144", "H -1.750 1.339 2.070", "H 1.693 -0.033 -3.008", "H -0.438 1.094 -3.246", "H -0.371 -1.262 -2.678"], "held point 1": ["Si 1.986 -0.496 -0.861", "Si -0.121 -0.579 0.164", "Si -1.854 -0.424 -1.411", "Si -0.471 0.875 1.971", "Cl -0.271 -2.547 0.984", "F 1.910 2.457 0.580", "H 2.140 -1.769 -1.621", "H 3.079 -0.427 0.138", "H 2.076 0.625 -1.827", "H -1.826 0.918 -2.049", "H -3.168 -0.619 -0.745", "H -1.687 -1.464 -2.460", "H -0.864 2.231 1.520", "H 0.693 0.918 2.887", "H -1.621 0.303 2.730"], "the products' complex": ["Si 2.074 -0.714 -0.644", "Si 0.111 0.483 -0.204", "Si -1.769 -0.165 -1.438", "Si -0.288 0.951 2.055", "Cl -0.474 -2.061 0.846", "F 0.463 2.013 -0.844", "H 1.834 -1.870 -1.548", "H 2.720 -1.204 0.601", "H 3.072 0.166 -1.328", "H -2.131 0.903 -2.421", "H -2.960 -0.370 -0.573", "H -1.526 -1.401 -2.225", "H -1.671 0.595 2.466", "H -0.128 2.417 2.309", "H 0.675 0.256 2.948"]}, "notes_on_the_results": {"doubts": ["The highest point of the climb is held point 1, and no saddle, so the barrier is only a rough one."]}, "run_times": ["search by a learned potential (OrbMol-v2) plus a model of solvation, 3 runs (14 to 15 atoms): 19 to 1,002 s each on 16 vCPUs (AMD EPYC).", "convergence of saddles, with the descents to their ends, by B3LYP-D4 in C-PCM water, in PySCF (15 atoms): 1,616 s on 8 vCPUs (AMD EPYC).", "relaxation of the lowest candidates by B3LYP-D4 in C-PCM water, in PySCF, 3 runs (15 atoms): 22 to 511 s each on 8 vCPUs (AMD EPYC).", "vibrations by B3LYP-D4 in C-PCM water, in PySCF, 5 runs (14 to 15 atoms): 146 to 177 s each on 16 vCPUs (AMD EPYC).", "relaxation of the lowest candidates by B3LYP-D4 in C-PCM water, in PySCF, 5 runs (1 to 14 atoms): 10 to 28 s each on 4 vCPUs (AMD EPYC).", "search by a learned potential (OrbMol-v2) plus a model of solvation, 2 runs (2 atoms): 9 to 11 s each on 4 vCPUs (AMD EPYC).", "vibrations by B3LYP-D4 in C-PCM water, in PySCF, 2 runs (2 atoms): 7 s each on 4 vCPUs (AMD EPYC).", "def2-TZVPD single points in PySCF, in four functionals in SMD water, and in ωB97M-V also in C-PCM and a vacuum, 8 runs (1 to 15 atoms): 8 to 302 s each on 4 vCPUs (AMD EPYC)."]}